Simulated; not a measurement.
{"material": "amorphous Al₉₀La₁₀", "nominal_atomic_percent": {"Al": 90.0, "La": 10.0}, "how_its_cells_were_made": "The learned potential PET-MAD-S 1.6 cooled 6 melts of about 100 atoms (starting temperature 1400 to 1700 K) at 16 to 18 K/ps, with its pressure corrected to DFT's, to 45% of their starting temperature, and then to 300 K in a few ps. VASP, in r²SCAN at one k-point, without spin, then relaxed each glass's atoms and volume at 0 K. So fast a quench leaves more disorder than a real glass has, and the composition may really crystallise or unmix.", "cell": "Number 5 of 6. One cell's values scatter about the glass's.", "atoms_in_the_cell": {"Al": 90, "La": 10}, "structure": {"method": "A learned potential's quench, relaxed in r²SCAN by VASP.", "cubic_cell_side_angstrom": 12.379, "positions_angstrom": {"Al": [[7.58, 4.47, 2.04], [6.43, 1.78, 1.61], [4.18, 8.77, 1.05], [6.95, 0.14, 11.94], [5.64, 0.75, 4.16], [8.93, 2.03, 11.54], [5.97, 2.47, 10.67], [5.83, 11.31, 7.28], [1.41, 4.55, 9.31], [3.56, 4.68, 5.27], [10.18, 4.61, 3.1], [9.87, 11.81, 7.53], [5.77, 7.86, 10.01], [3.84, 4.77, 8.14], [9.78, 0.08, 0.82], [8.97, 1.88, 7.04], [8.3, 3.47, 9.44], [10.12, 5.78, 9.0], [7.89, 2.3, 4.3], [3.22, 7.84, 11.07], [5.32, 11.65, 1.81], [7.91, 0.79, 9.29], [3.35, 11.71, 4.26], [3.63, 2.11, 9.19], [7.88, 12.15, 2.86], [8.37, 9.64, 6.83], [8.13, 10.41, 0.79], [0.01, 12.05, 1.28], [11.67, 1.86, 7.23], [3.67, 4.33, 10.88], [5.49, 3.42, 3.7], [3.56, 0.34, 6.95], [10.7, 10.08, 2.34], [10.02, 3.72, 5.55], [3.35, 2.03, 4.77], [0.21, 7.08, 8.43], [7.73, 12.2, 5.62], [8.4, 7.1, 2.8], [2.91, 6.01, 0.73], [9.65, 8.2, 0.51], [0.59, 11.82, 11.06], [1.55, 1.11, 2.97], [5.58, 8.6, 7.35], [3.86, 7.41, 5.6], [11.03, 9.32, 8.26], [11.25, 10.14, 5.65], [2.92, 9.03, 3.51], [5.82, 5.85, 6.6], [0.37, 8.26, 4.24], [11.76, 1.76, 11.76], [0.91, 6.39, 11.1], [11.01, 7.13, 2.59], [1.21, 3.81, 11.98], [0.07, 11.78, 8.3], [10.82, 10.33, 11.82], [6.62, 9.44, 2.83], [11.92, 2.62, 1.83], [11.03, 3.19, 9.53], [1.15, 0.45, 5.7], [5.13, 9.83, 4.98], [1.4, 6.43, 6.14], [8.25, 4.81, 7.23], [6.9, 8.07, 0.52], [0.97, 1.78, 9.56], [2.17, 6.29, 3.45], [1.07, 9.26, 9.91], [5.3, 6.23, 11.97], [7.13, 7.86, 5.16], [6.12, 5.19, 9.41], [5.54, 10.23, 11.66], [2.59, 11.94, 9.32], [9.18, 2.38, 1.86], [8.19, 6.76, 10.77], [11.99, 4.63, 7.38], [2.84, 3.7, 2.44], [7.86, 7.29, 8.12], [4.21, 9.86, 9.24], [8.89, 9.96, 4.24], [5.03, 3.86, 0.87], [2.13, 2.82, 7.13], [0.74, 10.84, 3.68], [5.33, 12.34, 9.77], [2.63, 11.17, 1.76], [11.02, 7.89, 10.62], [7.64, 5.08, 4.7], [10.41, 0.03, 10.17], [2.9, 10.46, 11.58], [3.16, 7.31, 8.43], [7.36, 4.39, 11.82], [0.44, 5.28, 1.76]], "La": [[5.27, 6.47, 2.91], [10.32, 6.95, 5.85], [8.15, 9.98, 9.93], [2.0, 9.77, 6.75], [5.89, 2.54, 7.04], [3.29, 1.26, 12.18], [0.82, 8.65, 0.89], [10.4, 4.93, 12.22], [0.57, 3.64, 4.61], [10.64, 0.59, 4.24]]}}, "density": {"method": "The volume that VASP's r²SCAN gave after the learned potential's quench.", "known_error": "Against 31 measured amorphous metals it was 3% high on average, and its root-mean-square error in a change was 9%.", "g_per_cm3": 3.34}, "resistivity": {"method": "Calculated by the Kubo–Greenwood formula, in r²SCAN without spin, by our plane-wave PAW DFT code, at 500 eV on a shifted 3×3×3 mesh. The formula's delta function is broadened to a half-width of 0.1 eV at 1/e of its height. The conductivity is averaged over the axes. The structure is VASP's relaxed one, with no thermal motion, so the temperature enters only by the Fermi function. Spin–orbit coupling, localisation beyond the cell, and a real sample's impurities, voids and surfaces are left out.", "known_error": "It narrowly missed our bar on 93 measured amorphous metals with under 40% of Mn, Fe and Co. It was about 10% low on average, and the root-mean-square error of the logarithm was 26% (32% among films), against 53% for one constant. By a split made afterwards, the 71 that are based on transition metals give 21% against 28%, with 83% of clearly different pairs in the right order, where our bar is 85%. All ten that measure over 300 µΩ cm came out at 0.4 to 0.7 of that. Only one of the 93 held nitrogen, and none was a boride or phosphide of an early transition metal.", "cautions": ["Some of these results are doubtful; see the notes after them."], "at_300_k_microohm_cm": 69.7, "at_other_broadenings_microohm_cm": {"0.05 eV": 69.3, "0.2 eV": 63.4, "0.4 eV": 63.8}, "notes_on_the_results": {"cautions": ["In this cell, the program found no broadening at which the conductivity is level at 300 K.", "Among the 16 checked alloys that were calculated at under 100 µΩ cm, one constant did nearly as well as this method (27% against 24%), and so good a conductor can need a larger cell."]}}, "density_of_states": {"method": "Our sums over the same levels, in r²SCAN without spin, by our plane-wave PAW DFT code, each broadened by exp(−x²/s²) with s = 0.15 eV, and counting both spins.", "known_error": "It wasn't checked against measurements. A measured Sommerfeld coefficient is larger than the bare one, by the electrons' coupling to vibrations and spins.", "at_the_fermi_level_per_ev_and_atom": 0.4}, "run_times": ["r²SCAN ground state and Kubo–Greenwood sums in our DFT code (100 atoms): 90 s on 16 vCPUs (AMD EPYC)."]}